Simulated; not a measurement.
{"formula": "LiCaAlH6", "space_group": "P-31c", "property": "refractive index and optical absorption", "method": {"name": "r²SCAN by independent particles, moved to HSE06's gap, without excitons, local fields, phonons or spin–orbit coupling", "program": "dft", "known_error": "In our tests on 54 crystals with direct gaps over 1.2 eV, it missed the refractive index measured below the gap by 3% on average, while Abbe numbers were about a quarter too high, and absorption near the edge was often only half the measured."}, "notes": ["The onsets share the error of HSE06's gap. In our tests on 150 semiconductors to which it gave 1 to 4 eV, HSE06 missed the measured gap by 0.3 eV on average, and was up to about 1 eV too narrow in ionic ones.", "The remaining notes are on the crystal's structure and ground state.", "The gap in r²SCAN is typically 20 to 30% too narrow, by our tests."], "values": {"refractive_index_at_long_wavelengths": 1.85, "electronic_permittivity": 3.41, "refractive_index_at_589_nm": 1.9, "refractive_index_at_589_nm_by_polarisation": {"across c": 1.91, "along c": 1.89}, "birefringence_at_long_wavelengths": 0.015, "birefringence_at_589_nm": 0.019, "abbe_number": 23, "onset_of_direct_absorption_at_1_per_μm_eV": 4.67, "onset_above_band_gap_eV": 0.76, "onset_of_direct_absorption_at_10_per_μm_eV": 5.09, "direct_absorption_at_589_nm_per_μm": 0, "efficiency_of_an_ideal_solar_cell_0.5_μm_thick_by_direct_absorption_percent": 0.0}, "structure": {"cell": {"a": 4.795, "c": 9.342}, "sites": [["Li", "2c", "1/3", "2/3", 0.25], ["Ca", "2b", 0, 0, 0], ["Al", "2d", "2/3", "1/3", 0.25], ["H", "12i", 0.026, 0.3835, 0.6436]], "relaxed_in": "r²SCAN", "starting_structure": "a calculated one from the Alexandria database"}, "ground_state": {"method": "r²SCAN", "program": "dft", "energy_above_hull_meV_per_atom": 10, "magnetic_order": "none"}, "notes_on_the_results": {"notes": ["Every transition is moved up by 0.65 eV, which makes the least direct gap 4.06 eV, as in HSE06. The band gap in HSE06 is 3.91 eV, and without phonons nothing is absorbed between the two.", "The transition across r²SCAN's least direct gap, at Γ, is weak: its Kane energy 2|p|²/m is 0.30 eV, as a mean over polarisations (0.46 across c and 0.00 along c). That is summed over the 2 transitions within about 0.03 eV of the lowest. The first transition at that point whose mean Kane energy is 1 eV or more lies 1.84 eV higher.", "Direct absorption that is under 1 per μm, but can still matter in a thick piece, begins at the least direct gap of 4.06 eV.", "Some polarisation reaches 1 per μm at 4.46 eV, and at 4.81 eV all of them do, a spread of 0.35 eV. By axis, it is first reached at 4.46 eV across c and 4.81 eV along c.", "Up to 11 eV, the mean ε₂, smoothed by 0.1 eV, has peaks of 3.7 at 5.6 eV, 6.3 at 7.3 eV and 5.4 at 8.6 eV."]}, "run_times": {"this_property": ["HSE06 single point with band energies (18 atoms, 32 k-points, bands at 2 k-points): 10 s on 16 vCPUs (Intel Xeon).", "r²SCAN single point with independent-particle optics (18 atoms, 108 k-points, 77 bands, k·p interpolation between the k-points): 37 s on 4 vCPUs (Intel Xeon).", "r²SCAN single point with independent-particle optics (18 atoms, 108 k-points, 1 k-point for the optics, 37 empty bands): 9 s on 4 vCPUs (Intel Xeon).", "Together these used 5.7 vCPU-minutes."]}}